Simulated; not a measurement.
{"formula": "TlSmSiSe4", "space_group": "P2_1/m", "property": "band gap", "method": {"name": "HSE06, without phonons or spin–orbit coupling, but for the values that name the coupling", "program": "our DFT code", "known_error": "In our tests on six semiconductors with 4f electrons in the core, HSE06's gap was narrower than the measured one, mostly an edge of absorption, by 0.35 eV on average and by up to 0.6."}, "notes": ["HSE06's band edges were sought on its k-mesh, at points where the ground state's bands lie at or near their edges, and where its own levels pointed to a narrower gap. So a place that symmetry doesn't fix is usually taken from those bands, and is only rough.", "Real 4f levels can lie within the gap, and absorb light below it.", "Coordinates of k are in the reciprocal axes of the conventional cell.", "The remaining notes are on the crystal's structure and ground state.", "Sm is calculated as trivalent, with its 4f electrons held in the core, so their moment and levels are left out. Its PAW file is pslibrary's, regenerated with an added f projector that was set by agreement with VASP.", "Sm's empty 4f level may really lie below the conduction band, and narrow the gap.", "The ground state's values with spin–orbit coupling are our DFT code's without it, plus the changes that VASP finds in r²SCAN, since our DFT code can't add it with our PAW files that hold 4f electrons in the core."], "values": {"band_gap_eV": 2.51, "gap_type": "indirect", "valence_top_at": "Γ", "conduction_bottom_at": "zone-boundary point k = (0.5, 0, −0.5)", "least_direct_gap_eV": 2.57, "least_direct_gap_at": "near k = (0.08, 0, −0.07)", "band_gap_with_spin_orbit_eV": 2.44, "least_direct_gap_with_spin_orbit_eV": 2.45}, "structure": {"cell": {"a": 6.679, "b": 6.834, "c": 8.819, "beta": 108.11}, "sites": [["Tl", "2e", 0.2514, 0.25, 0.0641], ["Sm", "2e", 0.2342, 0.25, 0.5554], ["Si", "2e", 0.7839, 0.25, 0.6843], ["Se", "2e", 0.5908, 0.25, 0.8517], ["Se", "2e", 0.5868, 0.25, 0.423], ["Se", "4f", 0.0098, 0.5073, 0.725]], "relaxed_in": "r²SCAN+rVV10", "starting_structure": "a calculated one from the Alexandria database"}, "ground_state": {"method": "r²SCAN+rVV10", "program": "our DFT code", "energy_above_hull_meV_per_atom": 0, "band_gap_eV": 2.08, "band_gap_with_spin_orbit_eV": 2.01, "magnetic_order_without_4f_moments": "none"}, "notes_on_the_results": {"notes": ["The gap with spin–orbit coupling is HSE06's, less the 0.07 eV that the coupling takes from the gap in VASP's r²SCAN on this structure. That is only an estimate. The least direct gap with it is estimated in the same way. The coupling can't be added in our DFT code, since our PAW files with 4f electrons in the core are only scalar-relativistic."]}, "run_times": {"this_property": ["Our DFT code, HSE06 single point with band energies (14 atoms, 24 k-points, bands at 6 k-points): 4.2 min on 16 vCPUs (Intel Xeon)."]}}